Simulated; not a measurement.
{"formula": "Mg2RhZn3", "space_group": "R-3m", "property": "plasma frequency and Fermi velocity", "method": {"name": "r²SCAN", "program": "The DFT code and BoltzTraP2 26.3.1", "known_error": "In our tests on 28 metals, its plasma frequencies missed the measured ones by 13% in the median and were mostly too high, most of all in the magnets Fe and FeSn, at 1.7 and 2.6 times the measured."}, "notes": ["BoltzTraP2 interpolated the bands from 580 irreducible k-points. The sums over the Fermi surface are at 300 K, without spin–orbit coupling. The plasma frequency is Drude's, unscreened. All electrons are taken to have one mean free path λ, which isn't calculated. Correlations that make electrons heavier are left out."], "structure": {"cell": {"a": 5.043, "c": 12.78}, "sites": [["Mg", "6c", 0, 0, 0.3688], ["Rh", "3a", 0, 0, 0], ["Zn", "9d", 0.5, 0, 0.5]], "relaxed_in": "r²SCAN", "starting_structure": "a calculated one from the Alexandria database"}, "values": {"plasma_frequency_eV": 5.09, "rms_fermi_velocity_1e5_m_per_s": 6.57, "resistivity_times_mean_free_path_1e-16_ohm_m2": 13.0, "lowest_plasma_frequency_eV": 5.04, "highest_plasma_frequency_eV": 5.17, "resistivity_times_mean_free_path_along_best_axis_1e-16_ohm_m2": 12.2, "resistivity_times_mean_free_path_along_worst_axis_1e-16_ohm_m2": 13.5}, "ground_state": {"method": "r²SCAN", "program": "dft", "energy_above_hull_meV_per_atom": 0, "magnetic_order": "none"}, "notes_on_the_results": {"notes": ["The plasma frequency is 5.04 eV in the ab plane and 5.17 along c, with a root mean square of 5.09. On their own k-mesh, these sums have 0.36 states per eV and atom at the Fermi level.", "The resistivity times λ is 13.5 × 10⁻¹⁶ Ω m² in the ab plane and 12.2 along c, with a harmonic mean of 13.0."]}, "run_times": {"this_property": ["r²SCAN single point with band energies, 4 runs (6 atoms, 8×8×8 k-mesh): from 11 s (bands at 85 k-points) to 16 s (bands at 320 k-points) on 4 vCPUs (AMD EPYC), summing to 58 s.", "r²SCAN single point with band energies (6 atoms, 8×8×8 k-mesh, bands at 580 k-points): 9 s on 16 vCPUs (AMD EPYC).", "BoltzTraP2, band interpolation and Boltzmann transport, 3 runs (6 atoms, 4 bands): from 8 s (580 irreducible k-points) to 9 s (231 irreducible k-points) on 4 vCPUs (AMD EPYC), summing to 26 s.", "Together these used 8.0 vCPU-minutes."]}}